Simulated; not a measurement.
{"formula": "Cs2TlMg2F7", "space_group": "I4/mmm", "property": "effective masses", "method": {"name": "r²SCAN without spin–orbit coupling or phonons, as the bare bands' conductivity masses, averaged over each edge's carriers at 300 K", "program": "The DFT code and BoltzTraP2 26.3.1", "known_error": "Without spin–orbit coupling, masses in compounds of Tl, Pb, Bi, Po or At can be far off, and in our tests on two lead chalcogenides were about four times the measured ones or more."}, "notes": ["A carrier's mass is the harmonic mean over directions.", "The distance to the next band is the least at one k-point, among the states within 0.1 eV of the edge.", "Spin–orbit coupling on its heavy atoms can change the masses markedly.", "Values are capped at 50 mₑ. A heavier mass is only rough, and the interpolation's noise can make it far too light.", "Coordinates of k are in the reciprocal axes of the conventional cell.", "The remaining notes are on the crystal's structure and ground state.", "Without spin–orbit coupling, the gap in r²SCAN of a halide of Tl or Pb is typically about 10% too narrow.", "With spin–orbit coupling a gap in r²SCAN is usually too narrow, so it needn't be nearer the real one than the gap without."], "caution": "Some of these results are doubtful; see the notes after them.", "structure": {"cell": {"a": 4.135, "c": 22.938}, "sites": [["Cs", "4e", 0, 0, 0.1859], ["Tl", "2a", 0, 0, 0], ["Mg", "4e", 0, 0, 0.4125], ["F", "2b", 0, 0, 0.5], ["F", "4e", 0, 0, 0.3261], ["F", "8g", 0, 0.5, 0.0886]], "relaxed_in": "r²SCAN", "starting_structure": "a calculated one from the Alexandria database"}, "values": {"electron_mass_mₑ": 0.74, "electron_masses_by_direction_mₑ": {"in the ab plane": 0.5, "along c": 10}, "electron_density_of_states_mass_mₑ": 2.6, "effective_density_of_conduction_states_at_300_K_per_cm3": 1.1e+20, "conduction_bottom_at": "zone-boundary point k = (0.5, 0, 0.5)", "distance_to_the_next_conduction_band_eV": 0.38, "hole_mass_mₑ": 2.0, "hole_masses_by_direction_mₑ": {"in the ab plane": 1.3, "along c": "over 50"}, "hole_density_of_states_mass_mₑ": 4.7, "effective_density_of_valence_states_at_300_K_per_cm3": 2.5e+20, "valence_top_at": "zone-boundary point k = (0.5, 0, 0.5)", "distance_to_the_next_valence_band_eV": 1.75}, "ground_state": {"method": "r²SCAN", "program": "dft", "energy_above_hull_meV_per_atom": 13, "magnetic_order": "none"}, "notes_on_the_results": {"notes": ["Holes, whose edge lies at the zone-boundary point k = (0.5, 0, 0.5): 1.32 mₑ in the ab plane and 26000 along c, with a harmonic mean of 1.98. Their density-of-states mass, with all bands and valleys, is 4.65 mₑ. At the edge's own wavevector, the next band lies 1.88 eV lower. Among the states within 0.1 eV of the edge, that vertical distance falls to about 1.75 eV.", "HSE06 puts the conduction bottom at zone-boundary point k = (0, 0, 1), so the electrons' masses may differ from these."]}, "run_times": {"this_property": ["r²SCAN single point with band energies, 2 runs (12 atoms, 49 k-points): 9 s (bands at 2 k-points) and 10 s (bands at 35 k-points) on 4 vCPUs (Intel Xeon).", "r²SCAN single point with band energies, 5 runs (12 atoms, 49 k-points): from 12 s (bands at 156 k-points) to 28 s (bands at 320 k-points) on 16 vCPUs (Intel Xeon), summing to 87 s.", "BoltzTraP2, band interpolation and Boltzmann transport (12 atoms, 3 bands, 657 irreducible k-points): 23 s on 4 vCPUs (AMD EPYC).", "Together these used 26 vCPU-minutes."]}}